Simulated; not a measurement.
{"series": "Capture at the (+2/+1) level of Zr on a cation's site, in several hosts", "what_changes": "the host", "about": "These values are gathered from the members' own records, and the series may have further members that aren't given here. A pair of members is compared in the methods that have both. The methods disagree on it if two put it in opposite orders, each by more than any stated margin, and it's otherwise too close to tell if one is within that margin. Signs are counted likewise. A percentage is null where the mean size is within the margin. Agreement between methods doesn't show that they're right.", "quantities": [{"quantity": "the level above the valence band, in eV", "methods_and_checks": ["DFT, in supercells of 120 to 224 sites, with the screened hybrid HSE06, r²SCAN with 1/ε∞ of exact exchange (DD-r²SCAN), the middle-range hybrid HISS and plain r²SCAN. Each has its own band edges and its own curves, along the line between the two charges' minima. A small v is a vacancy. HSE06's levels passed their lab check, missing 55 measured ones, mostly in Si, Ge and GaN, by 0.13 eV on average (10% of the gap), while HISS's and r²SCAN's failed it. HSE06's differences within a host missed by 0.14 eV, nearly their own mean size, its only three in oxides were about 0.4 eV too shallow, and no gate oxide or silicon nitride was checked."], "members": [{"member": "Zr_Cd in zinc-blende CdTe", "HSE06": 0.85, "DD-r²SCAN": 0.95, "HISS": 0.83, "r²SCAN": 0.72}, {"member": "Zr_Mg in rock-salt MgO", "note": "Its own record has further notes.", "HSE06": 4.92, "DD-r²SCAN": 5.95, "HISS": 5.5, "r²SCAN": 4.17}], "agreement": {"margin": 0.03, "all methods": {"on_each_member's_sign": {"agree": 2, "disagree": 0}, "on_each_pair's_order": {"agree": 1, "disagree": 0}}, "DD-r²SCAN against HSE06": {"on_each_member's_sign": {"agree": 2, "disagree": 0}, "on_each_pair's_order": {"agree": 1, "disagree": 0}, "mean_difference": 0.565, "mean_absolute_difference_as_percent_of_the_mean_size": 19.6, "mean_absolute_difference_in_changes_between_members_as_percent_of_their_mean_size": 22.9}, "HISS against HSE06": {"on_each_member's_sign": {"agree": 2, "disagree": 0}, "on_each_pair's_order": {"agree": 1, "disagree": 0}, "mean_absolute_difference_as_percent_of_the_mean_size": 10.4, "mean_absolute_difference_in_changes_between_members_as_percent_of_their_mean_size": 14.7}, "r²SCAN against HSE06": {"on_each_member's_sign": {"agree": 2, "disagree": 0}, "on_each_pair's_order": {"agree": 1, "disagree": 0}, "mean_difference": -0.44, "mean_absolute_difference_as_percent_of_the_mean_size": 15.3, "mean_absolute_difference_in_changes_between_members_as_percent_of_their_mean_size": 15.2}}}, {"quantity": "the mean of the two charges' relaxation energies, in eV", "methods_and_checks": ["DFT, in supercells of 120 to 224 sites, with the screened hybrid HSE06, r²SCAN with 1/ε∞ of exact exchange (DD-r²SCAN), the middle-range hybrid HISS and plain r²SCAN. Each has its own band edges and its own curves, along the line between the two charges' minima. A small v is a vacancy. These missed their lab check: 20 in HSE06, mostly in GaN, were too large by 0.17 eV on average (53% of their mean), as an offset and not a factor, though changes within a host were good to 28%."], "members": [{"member": "Zr_Cd in zinc-blende CdTe", "HSE06": 0.25, "DD-r²SCAN": 0.25, "HISS": 0.3, "r²SCAN": 0.21}, {"member": "Zr_Mg in rock-salt MgO", "note": "Its own record has further notes.", "HSE06": 1.28, "DD-r²SCAN": 1.36, "HISS": 1.36, "r²SCAN": 1.24}], "agreement": {"margin": 0.03, "all methods": {"on_each_member's_sign": {"agree": 2, "disagree": 0}, "on_each_pair's_order": {"agree": 1, "disagree": 0}}, "DD-r²SCAN against HSE06": {"on_each_member's_sign": {"agree": 2, "disagree": 0}, "on_each_pair's_order": {"agree": 1, "disagree": 0}, "mean_difference": 0.04, "mean_absolute_difference_as_percent_of_the_mean_size": 5.2, "mean_absolute_difference_in_changes_between_members_as_percent_of_their_mean_size": 7.8}, "HISS against HSE06": {"on_each_member's_sign": {"agree": 2, "disagree": 0}, "on_each_pair's_order": {"agree": 1, "disagree": 0}, "mean_difference": 0.065, "mean_absolute_difference_as_percent_of_the_mean_size": 8.5, "mean_absolute_difference_in_changes_between_members_as_percent_of_their_mean_size": 2.9}, "r²SCAN against HSE06": {"on_each_member's_sign": {"agree": 2, "disagree": 0}, "on_each_pair's_order": {"agree": 1, "disagree": 0}, "mean_difference": -0.04, "mean_absolute_difference_as_percent_of_the_mean_size": 5.2, "mean_absolute_difference_in_changes_between_members_as_percent_of_their_mean_size": 0.0}}}, {"quantity": "the classical barrier to capturing an electron, in eV, where the level is in the gap and the curves give one under 2.5", "methods_and_checks": ["DFT, in supercells of 120 to 224 sites, with the screened hybrid HSE06, r²SCAN with 1/ε∞ of exact exchange (DD-r²SCAN), the middle-range hybrid HISS and plain r²SCAN. Each has its own band edges and its own curves, along the line between the two charges' minima. A small v is a vacancy. These missed their lab check: half of 16 in HSE06 were 0.12 to 2.3 eV where the measured activation energy is under 0.09, so a high one doesn't show that the real capture is slow."], "members": [{"member": "Zr_Cd in zinc-blende CdTe", "note": "DD-r²SCAN's rests on an extended curve.", "r²SCAN": 0.07}, {"member": "Zr_Mg in rock-salt MgO", "note": "Its own record has further notes. HSE06's, DD-r²SCAN's, HISS's and r²SCAN's rest on an extended curve.", "HSE06": 0.02, "r²SCAN": 0.01}]}, {"quantity": "the classical barrier to capturing a hole, in eV, where the level is in the gap and the curves give one under 2.5", "methods_and_checks": ["DFT, in supercells of 120 to 224 sites, with the screened hybrid HSE06, r²SCAN with 1/ε∞ of exact exchange (DD-r²SCAN), the middle-range hybrid HISS and plain r²SCAN. Each has its own band edges and its own curves, along the line between the two charges' minima. A small v is a vacancy. These missed their lab check: half of 16 in HSE06 were 0.12 to 2.3 eV where the measured activation energy is under 0.09, so a high one doesn't show that the real capture is slow."], "members": [{"member": "Zr_Cd in zinc-blende CdTe"}, {"member": "Zr_Mg in rock-salt MgO", "note": "Its own record has further notes. HSE06's is over 2.5."}]}]}